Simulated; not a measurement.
{"formula": "Sc2Co21B6", "space_group": "Fm-3m", "property": "dilute substitutional solute", "of": {"solute": "Te"}, "method": {"name": "r²SCAN supercell, relaxed in a fixed cell and corrected for its strain", "program": "dft", "known_error": "In pure non-magnetic metals, plain r²SCAN missed 22 measured heats of solution by 0.13 eV on average and up to 0.5, 32 changes of volume by 0.6 Å³ and up to 3.8, with transition metals' the worst, and 18 bindings with a vacancy by 0.07 eV and up to 0.2, and all three heats at saturation were 0.3 to 0.7 eV too high; no compound was checked; no magnet was checked in this functional."}, "notes": ["One atom of Te took the place of one of Sc or Co or B in a ferromagnetic supercell of 116 atoms that repeats every 10.5 Å, and the atoms were relaxed in the fixed cell. Each of five unlike sites was calculated.", "An element's sites are numbered in the order in which the structure lists them.", "The remaining notes are on the crystal's structure and ground state.", "r²SCAN puts the magnetic metals Cr, Fe and Co too low in energy beside many of their compounds, so one that has been made can seem unstable, most of all where that element is among its competing phases.", "r²SCAN can give a metal moments that are too large, or that the real one lacks, and can choose the wrong order."], "values": {"replaces": "Sc", "heat_of_solution_from_its_element_eV": 0.31, "chemical_potential_of_the_replaced_atom_for_that_heat_from_its_element_eV": -1.66, "heat_of_solution_at_saturation_eV": 1.61, "change_of_volume_Å3_per_solute_atom": -0.4}, "structure": {"cell": {"a": 10.526}, "sites": [["Sc", "8c", 0.25, 0.25, 0.25], ["Co", "4a", 0, 0, 0], ["Co", "32f", 0.3868, 0.3868, 0.3868], ["Co", "48h", 0, 0.1719, 0.1719], ["B", "24e", 0.2684, 0, 0]], "relaxed_in": "r²SCAN", "starting_structure": "a calculated one from the Materials Project"}, "ground_state": {"method": "r²SCAN", "program": "dft", "energy_above_hull_meV_per_atom": 43, "magnetic_order": "ferromagnetic"}, "notes_on_the_results": {"notes": ["Its heat of solution on Sc is 0.31 eV, counted from trigonal Te (space group P3_121). By these energies the host lies above a mixture of other phases, and so can't grow in equilibrium. The conditions that those would set stand in for its growth, and of them the one that favours the solute most is taken, with a chemical potential, counted from the element at 0 K, of −1.66 eV for Sc, in equilibrium with elemental Co, solid Sc₂CoB₆ from OQMD and solid CoB from the Materials Project. The heat would be 1.57 eV on Co1, 1.90 eV on Co3, 3.00 eV on Co2 and 3.66 eV on B, in the growth that favours each. At saturation the heat on Sc is 1.61 eV, with chemical potentials, counted from the elements at 0 K, of −1.30 eV for Te and −1.66 eV for Sc, in equilibrium with elemental Co, solid Sc₂CoB₆ from OQMD, solid CoB from the Materials Project and solid Sc₂Te₃ from the Materials Project. That heat depends on how stable solid Sc₂CoB₆ really is, for which only a predicted structure was used. The higher the heat at saturation, the less dissolves. The host lies 43 meV per atom above its competing phases of other formulas, and is taken as level with them for the chemical potentials, which is a convention: setting them by the host and some of those phases could move a heat by many times that much.", "With the Te on Sc, relaxing moves the nearest atoms: 16 Co by between 0.09 Å inwards and 0.04 Å outwards. The Te stays on the site, and as nearest neighbours has 16 Co at 2.40 to 2.91 Å. By the cell's stress and the host's bulk modulus, each atom of Te would shrink the crystal by 0.4 Å³, or 3% of a mean atom's volume. The Te has next to no moment. It changes the crystal's net moment by −1.16 μB.", "On Co1 the Te would change the volume by +7.4 Å³, and has 12 Co at 2.61 Å and 6 B at 2.93 Å. On Co3 it would change the volume by +8.2 Å³, and has 2 B at 2.38 Å and 10 Co at 2.42 to 2.72 Å. On Co2 it would change the volume by +9.4 Å³, and has 3 B at 2.40 Å, 9 Co at 2.46 to 2.64 Å and 1 Sc at 2.63 Å. On B it would change the volume by +20.1 Å³, and has 9 Co at 2.33 to 2.76 Å.", "No site between the atoms was calculated. Each cell was relaxed again after the Te had been pushed 0.3 Å off its place, so that no symmetry could hold it. That gained no more than 0.02 eV. A lower form may still have been missed. Zero-point motion and the entropy of vibrations are left out."]}, "run_times": {"this_property": ["Choice of a supercell, 2 runs: 2 s each on 16 vCPUs.", "r²SCAN single point, 8 runs (spin-polarised): from 20 s (29 atoms, 8×8×8 k-mesh) to 26 min (116 atoms, 128 k-points) on 16 vCPUs, summing to 67 min.", "r²SCAN relaxation in a fixed cell, 15 runs (116 atoms, 3×3×3 k-mesh, spin-polarised): from 82 s to 16 min (both of those: 5 steps) on 16 vCPUs, summing to 2.2 h.", "Together these used 52 vCPU-hours.", "Its runs, timed or not, include those on the perfect crystal, but not any shared ones behind its elements' energies and its competing phases."]}}